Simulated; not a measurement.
{"formula": "V6PtSb", "space_group": "Pm-3", "property": "magnetic ground state among collinear orders", "method": {"name": "r²SCAN", "program": "dft", "known_error": "On metals of V to Ni other than oxides and halides in our tests, it told rightly whether a magnet has a net moment or is an antiferromagnet in 82 of 96, made strong magnets' net moments 14% too large on average, and gave moments to 13 of 22 that have no magnetic order. Its competing phases and elements may have used any of our builds. Put on one zero, their energies agreed within 0.13 meV per atom in nine of ten, but about one magnetic run in fifty ended in another state."}, "notes": ["The moments are spins alone, and a site's is that within a sphere whose radius is about 0.4 of its atom's shortest bond.", "The values with spin–orbit coupling rest on a further run, with no atom moved and the spins started along c. All the others leave it out.", "Plain r²SCAN's moments in the antiferromagnetic metals that we tested were about right where the measured ones are large, but 1 to 2 μB too high where those are about 2 μB or less. Plain r²SCAN also gives moments, small or large, to many metals that have no magnetic order."], "caution": "Some of these results are doubtful; see the notes after them.", "values": {"magnetic_order": "antiferromagnetic", "kind_of_order_is_decided_in_this_method": true, "net_moment_μB_per_formula_unit": 0.0, "site_moments_μB": {"V": [0.86, -0.86, 0.41, -0.41, 0.32, -0.32]}, "with_spin_orbit": {"sizes_of_spin_moments_μB": {"V": {"from": 0.28, "to": 0.83}}}, "without_it_on_the_same_k_points": {"sizes_of_spin_moments_μB": {"V": {"from": 0.32, "to": 0.86}}}, "list_of_orders": [{"order": "spins opposed in half of the V–V pairs at 2.36 Å and all at 2.49 Å (0.4 to 0.8 μB on only 2/3 of the V)", "energy_meV_per_magnetic_atom": -2.2}, {"order": "parallel spins (0.2 μB on V)", "energy_meV_per_magnetic_atom": 0}, {"order": "spins opposed in all of the V–V pairs at 2.36 Å and all at 2.49 Å (0.6 μB on V)", "energy_meV_per_magnetic_atom": 11.7}, {"order": "spins opposed in none of the V–V pairs at 2.36 Å and all at 2.49 Å (0.4 μB on V)", "energy_meV_per_magnetic_atom": 13.3}]}, "structure": {"cell": {"a": 4.865}, "sites": [["V", "6f", 0.2436, 0, 0.5], ["Pt", "1a", 0, 0, 0], ["Sb", "1b", 0.5, 0.5, 0.5]], "relaxed_in": "r²SCAN", "starting_structure": "a calculated one from the Open Quantum Materials Database"}, "ground_state": {"method": "r²SCAN", "program": "dft", "energy_above_hull_meV_per_atom": 63}, "notes_on_the_results": {"notes": ["By their coarse meshes of k-points, the list's energies can be several meV off.", "Spins are opposed in all of the V–V pairs at 2.37 Å and in all at 2.49 Å.", "This is the lowest state found from 11 collinear starts. The list's distances and energies, per magnetic atom, are from rougher runs with fewer k-points, on the structure relaxed from parallel spins. The order that ends lowest has 2/3 at 2.36 Å and 2/3 at 2.49 Å opposed. With the two compared states relaxed and with the full k-points, this state lies 11.6 meV per magnetic atom below parallel spins. The list leaves out the state without moments, which lies at +20. The atoms that count as magnetic here are 1/3 of the V.", "In its magnetic order, a distortion strains the crystal by up to 0.4% and shifts atoms by up to 0.01 Å, which is averaged out in the structure that is given."]}}